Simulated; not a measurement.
{"property": "binding energies and charge levels of a defect pair", "host": "bixbyite In₂O₃", "formula": "In2O3", "space_group": "Ia-3", "defect": "Mg on a site of In next to Ti on a site of In", "symbol": "Mg_In–Ti_In", "method": "The defects' values and the gaps are calculated by DFT, and not measured. The main ones are the hybrid HSE06's, with PBE0's and r²SCAN's beside them where those were obtained. The program is the DFT code (and for some runs version 0.2.0), a plane-wave PAW code, at 420 eV, with one mean-value k-point in each supercell. In every functional the cell is held at r²SCAN's lattice, and the host's sites and the distances between them are r²SCAN's. At each charge r²SCAN relaxed many starts in the small cell (sites, bonds made or broken, spins and random moves), and the best of those in the main cell. HSE06 then relaxed the best few at the charges that might be stable, with further starts where a carrier might settle on one atom. PBE0, whose gap is wider, relaxed HSE06's lowest states again. Charged cells have Kumagai and Oba's correction (Phys. Rev. B 89, 195205), by our own code, with the static permittivity. Band edges are the perfect crystal's in the same functional, a hybrid's from a coarse mesh plus r²SCAN's change to a fine one, and they aren't shifted to the measured gap. As a check of the size, r²SCAN's lowest structures were relaxed again in the large cell. There is no spin–orbit coupling, dispersion term or vibrational energy. Each run's spin is collinear and fixed. Open shells with no net spin were tried only on dangling bonds in a covalent crystal, or where some moments had turned over by themselves. Holes on separate anions were mostly tried only with parallel spins, so their net spin is undecided.", "known_error": "Against 60 measured levels of pairs, most of them in Si and none a deep one in an oxide, this method's HSE06 missed by 0.09 eV on average and by at most 0.42, so close levels or spins may be in the wrong order, and 14 of the 60 came out metastable or at or beyond a band's edge. Against 18 measured binding energies HSE06 missed by 0.21 eV on average and by at most 0.74, nearly always binding too strongly. Other functionals' values weren't checked against measurements. Levels in wide-gap oxides and nitrides are probably less sure, since they move with the share of exact exchange. The large cell moved about 95% of r²SCAN's levels and bindings by 0.09 eV or less, though it tends to move a layered host's further. Searching 61 defects again, with three times the random moves, found a lower state in HSE06 for 5 of them, by 0.2 to 0.5 eV, and at 7 of 183 stable charges.", "definitions": "The two parts are nearest neighbours of their kinds of site, and an interstitial lies beside its partner or on an atom beside it. A binding energy is the separate parts' energy less the pair's, so it's positive where they attract. At a fixed charge the parts share it in the cheapest way that their counted states allow, which may leave a hole (h⁺) or an electron (e⁻) to the crystal. At a given Fermi level each has its own stable charge, and electrons come and go at that level. A neutral defect is the lowest of its neutral state and its charged ones with their carriers given to the crystal, at the band's edge or self-trapped. Each charge has the lowest sites, shape and spin that were found for it, so a level may join states on unlike sites. Levels are thermodynamic. Stable charges, structures and unlabelled values are HSE06's. A level at or just beyond an edge is of a localised state, and may lie inside the real gap, above all where HSE06's is too narrow. Another functional's values are for the same charges, from its own valence band, and may lie outside its own gap. They're left out where no such state was obtained in it, or its lowest isn't counted. A state isn't counted if a carrier has over 30% of its weight spread on the far half of the atoms, so shallow, hydrogen-like levels are missing, and such a donor or acceptor shows as charged across the gap. Nor is one in which the host breaks down at an extreme charge, by joining its anions with more holes than the parts bring or by further atoms leaving their sites, though most that have a milder charge's shape do count, as do most pairs with v_O at +2. Such states weren't searched in full. A state's energy is its cell's less the perfect cell's, with its electrons exchanged at the valence band's top and no reservoir for its atoms. Its nearest atoms are in Å from its middle. An atom's moment is the spin in its share of the cell, which can be a neighbour's dangling bond's. A small v is a vacancy.", "notes_with_values_in_HSE06_unless_they_name_another_method": ["Some of these results are doubtful; see the notes after them."], "band_gap_eV": {"HSE06": 2.6, "PBE0": 3.3, "r2SCAN": 1.66}, "binding_energies": {"at_fixed_charge": [{"reaction": "Mg_In(+1) + Ti_In(+1) → Mg_In–Ti_In(+2)", "doubt": "Undecided, since in HSE06 it would move by -0.5 eV with the rearranged states that aren't counted.", "binding_eV": {"HSE06": -0.04, "PBE0": -0.04}}, {"reaction": "Mg_In(0) + Ti_In(+1) → Mg_In–Ti_In(+1)", "binding_eV": {"HSE06": 0.12, "PBE0": 0.12, "r2SCAN": 0.16, "r2SCAN_in_the_large_cell": 0.17}}, {"reaction": "Mg_In(-1) + Ti_In(+1) → Mg_In–Ti_In(0)", "binding_eV": {"HSE06": 0.43, "PBE0": 0.43, "r2SCAN": 0.43, "r2SCAN_in_the_large_cell": 0.43}}], "by_fermi_level_in_HSE06": [{"fermi_level": "the host's own trapped hole's", "reaction": "Mg_In(+1) + Ti_In(+1) → Mg_In–Ti_In(+2)", "doubt": "Undecided, since in HSE06 it would move by -1.6 eV with the rearranged states that aren't counted.", "binding_eV": {"HSE06": -0.04}}, {"fermi_level": "mid-gap", "reaction": "Mg_In(-1) + Ti_In(+1) → Mg_In–Ti_In(0)", "binding_eV": {"HSE06": 0.43}}, {"fermi_level": "the conduction band's bottom", "reaction": "Mg_In(-1) + Ti_In(+1) → Mg_In–Ti_In(0)", "binding_eV": {"HSE06": 0.43}}], "between_neutral_defects_in_HSE06": {"binding_eV": {"HSE06": 2.27}, "with_their_carriers_in_the_crystal": ["Ti_In(+1)"]}}, "stable_charges_in_HSE06": [2, 1, 0], "charge_transition_levels": [{"transition": "(+2/+1)", "above_valence_band_eV": {"HSE06": 0.2, "PBE0": 0.58}, "below_conduction_band_in_HSE06_eV": 2.4}, {"transition": "(+1/0)", "above_valence_band_eV": {"HSE06": 0.45, "PBE0": 0.82, "r2SCAN": -0.05, "r2SCAN_in_the_large_cell": -0.05}, "below_conduction_band_in_HSE06_eV": 2.16}], "parts_alone": {"Mg_In": {"stable_charges_in_HSE06": [1, 0, -1], "charge_transition_levels": [{"transition": "(+1/0)", "above_valence_band_eV": {"HSE06": 0.36, "PBE0": 0.74, "r2SCAN": -0.05, "r2SCAN_in_the_large_cell": -0.04}, "below_conduction_band_in_HSE06_eV": 2.25}, {"transition": "(0/-1)", "above_valence_band_eV": {"HSE06": 0.76, "PBE0": 1.14, "r2SCAN": 0.22, "r2SCAN_in_the_large_cell": 0.22}, "below_conduction_band_in_HSE06_eV": 1.84}]}, "Ti_In": {"stable_charges_in_HSE06": [1], "charge_transition_levels": []}}, "states": [{"method": "HSE06", "charge": 2, "stable_for_fermi_levels_eV": [0.0, 0.2], "net_spin_μB": 2, "structure": "One Mg lies on a 6-fold site of In, with 6 O at 2.11 to 2.26 Å. One Ti lies on a 6-fold site of In, with 6 O at 1.93 to 2.06 Å. Those two atoms are 3.85 Å apart. Its largest moments, in μB, are 0.80 on O, 0.56 on O and 0.41 on O.", "energy_eV": {"HSE06": 6773.504}, "of_which_Kumagai_Oba_correction_eV": 0.259, "nearest_atoms": ["Mg 1.46 0.00 1.25", "Ti -1.46 0.00 -1.25", "O 0.12 0.72 -0.43", "O 0.12 -0.74 -2.08", "O -2.07 -1.20 0.16", "O -2.05 1.22 -2.68", "O -2.45 1.39 -0.10", "O -2.47 -1.36 -2.41", "O 2.50 -1.39 0.05", "O 0.52 1.39 2.51", "O 2.84 1.35 0.33", "O 0.08 -1.34 2.22", "O 2.72 -0.80 2.84"], "next_state_found": {"method": "HSE06", "higher_by_eV": {"HSE06": 0.12}, "net_spin_μB": 2, "structure": "One Mg lies on a 6-fold site of In, with 6 O at 2.06 to 2.56 Å. One Ti lies on a 6-fold site of In, with 6 O at 1.93 to 2.05 Å. Those two atoms are 4.09 Å apart. Its largest moments, in μB, are 0.81 on O, 0.66 on O and 0.29 on O."}}, {"method": "HSE06", "charge": 1, "stable_for_fermi_levels_eV": [0.2, 0.45], "net_spin_μB": 1, "structure": "One Mg lies on a 6-fold site of In, with 6 O at 2.07 to 2.48 Å. One Ti lies on a 6-fold site of In, with 6 O at 1.93 to 2.06 Å. Those two atoms are 4.03 Å apart. Its largest moments, in μB, are 0.65 on O and 0.30 on O.", "energy_eV": {"HSE06": 6773.708}, "of_which_Kumagai_Oba_correction_eV": 0.014, "nearest_atoms": ["Mg 1.52 -0.02 1.31", "Ti -1.52 0.02 -1.31", "O 0.05 0.78 -0.51", "O 0.03 -0.74 -2.18", "O -2.13 1.25 -2.72", "O -2.12 -1.18 0.13", "O -2.57 -1.34 -2.44", "O -2.48 1.41 -0.13", "O 2.80 -0.93 2.68", "O 2.42 -1.37 -0.06", "O 0.49 1.42 2.50", "O 2.79 1.38 0.30", "O 0.04 -1.30 2.19"], "next_state_found": {"method": "HSE06", "higher_by_eV": {"HSE06": 0.22}, "net_spin_μB": 1, "structure": "One Mg lies on a 6-fold site of In, with 6 O at 2.05 to 2.20 Å. One Ti lies on a 6-fold site of In, with 6 O at 1.87 to 2.14 Å. Those two atoms are 3.67 Å apart. Its largest moments, in μB, are 0.81 on O."}}, {"method": "HSE06", "charge": 0, "stable_for_fermi_levels_eV": [0.45, 2.6], "net_spin_μB": 0, "structure": "One Mg lies on a 6-fold site of In, with 6 O at 2.11 to 2.39 Å. One Ti lies on a 6-fold site of In, with 6 O at 1.88 to 2.16 Å. Those two atoms are 3.32 Å apart.", "energy_eV": {"HSE06": 6774.155}, "of_which_Kumagai_Oba_correction_eV": 0, "nearest_atoms": ["Mg -1.11 -0.03 1.24", "Ti 1.11 0.03 -1.24", "O 0.54 1.25 0.07", "O 2.56 -0.84 -0.29", "O 2.55 0.89 -2.33", "O -0.06 -1.29 -0.18", "O 0.46 -1.21 -2.74", "O -2.48 -1.32 2.18", "O -2.36 0.97 -0.16", "O 0.26 -0.92 2.61", "O -2.01 1.41 2.56", "O -0.07 1.37 -2.45"], "next_state_found": {"method": "HSE06", "higher_by_eV": {"HSE06": 0.04}, "net_spin_μB": 0, "structure": "One Mg lies on a 6-fold site of In, with 6 O at 2.12 to 2.38 Å. One Ti lies on a 6-fold site of In, with 6 O at 1.85 to 2.23 Å. Those two atoms are 3.82 Å apart."}}], "search": {"charges_tried": [-2, -1, 0, 1, 2, 3], "r2SCAN_relaxations_in_the_small_cell": 263, "r2SCAN_relaxations_in_the_main_cell": 19, "HSE06_relaxations": 17}, "host_crystal": {"lattice": "relaxed in r²SCAN", "primitive_cell_Å": ["5.0785 5.0785 5.0785", "5.0785 -5.0785 -5.0785", "-5.0785 5.0785 -5.0785"], "atoms_Å": ["In 0.0000 0.0000 0.0000", "In 0.0000 5.0785 0.0000", "In 0.0000 0.0000 -5.0785", "In 5.0785 0.0000 0.0000", "In -2.1945 5.0785 -2.5393", "In 7.2731 0.0000 -2.5393", "In 2.1945 0.0000 -2.5393", "In 2.8840 5.0785 -2.5393", "In 2.5393 2.8840 0.0000", "In 2.5393 2.1945 -5.0785", "In 7.6178 2.1945 0.0000", "In -2.5393 2.8840 -5.0785", "In 0.0000 2.5393 -7.2731", "In 5.0785 2.5393 2.1945", "In 5.0785 2.5393 -2.8840", "In 0.0000 2.5393 -2.1945", "O 0.9685 1.4232 -3.7361", "O 4.1100 3.6553 -1.3424", "O -0.9685 3.6553 -3.7361", "O 6.0471 1.4232 -1.3424", "O 0.9685 8.7339 -1.3424", "O 4.1100 -3.6553 -3.7361", "O -0.9685 6.5017 -1.3424", "O 6.0471 -1.4232 -3.7361", "O 1.3424 6.0471 -3.6553", "O 3.7361 -0.9685 -1.4232", "O 1.3424 4.1100 -1.4232", "O 3.7361 0.9685 -3.6553", "O 3.7361 6.0471 3.6553", "O 1.3424 -0.9685 -8.7339", "O 3.7361 4.1100 1.4232", "O 1.3424 0.9685 -6.5017", "O 1.4232 6.4210 0.9685", "O 3.6553 -1.3424 -6.0471", "O 3.6553 6.4210 -0.9685", "O 1.4232 -1.3424 -4.1100", "O 3.6553 3.7361 -4.1100", "O 1.4232 1.3424 -0.9685", "O 1.4232 3.7361 -6.0471", "O 3.6553 1.3424 0.9685"], "static_permittivity_in_r2SCAN_xx_yy_zz": [10.5, 10.5, 10.5], "supercells": {"small": {"atoms": 80, "nearest_image_Å": 10.2}, "main": {"atoms": 160, "nearest_image_Å": 14.4, "matrix": [[-1, 1, 0], [-1, -1, -2], [-1, -2, -1]], "k_point": [-0.02, 0.52, -0.25]}, "large": {"atoms": 320, "nearest_image_Å": 17.6}}}, "notes_on_the_results": {"notes_with_values_in_HSE06_unless_they_name_another_method": ["Mg_In–Ti_In(+2) has a state in which atoms of the host have joined or left their sites to take the further holes, which isn't counted. It would lie under the less positive charges for a Fermi level below 0.69 eV. The state that is given lies 0.72 eV above it.", "Mg_In–Ti_In(+3) has a state in which atoms of the host have joined or left their sites to take the further holes, which isn't counted. It would lie under the less positive charges for a Fermi level below 0.50 eV.", "Mg_In(+1) has a state in which atoms of the host have joined or left their sites to take the further holes, which isn't counted. It would lie under the less positive charges for a Fermi level below 1.19 eV. The state that is given lies 1.26 eV above it.", "Mg_In(+2) has a state in which atoms of the host have joined or left their sites to take the further holes, which isn't counted. It would lie under the less positive charges for a Fermi level below 0.95 eV.", "Ti_In(+3) has a state in which atoms of the host have joined or left their sites to take the further holes, which isn't counted. It would lie under the less positive charges for a Fermi level below 0.45 eV.", "In HSE06 the host traps a hole by itself, 0.11 eV from the band's edge, so a further one that a defect holds no more than 0.05 eV deeper isn't counted."]}, "run_times": ["search of many r²SCAN relaxations, four at a time, in the small cell, 9 runs (80 atoms): 511 to 1,744 s each on 16 vCPUs (AMD EPYC).", "r²SCAN relaxation, in the main cell, 20 runs: 64 to 475 s each on 8 vCPUs (AMD EPYC).", "HSE06 band edges, in the primitive cell (40 atoms): 15 s on 32 vCPUs (AMD EPYC).", "r²SCAN band edges, in the primitive cell, 2 runs (40 atoms): 7 to 12 s each on 32 vCPUs (AMD EPYC).", "HSE06 relaxation, in the main cell, 18 runs: 6 to 29 s each on one H100.", "r²SCAN relaxation, in the large cell: 54 s on 32 vCPUs (AMD EPYC).", "r²SCAN relaxation, in the large cell, 3 runs: 7 to 12 s each on one H100.", "PBE0 relaxation, in the main cell, 4 runs: 6 to 11 s each on one H100.", "PBE0 band edges, in the primitive cell (40 atoms): 12 s on 32 vCPUs (AMD EPYC)."]}